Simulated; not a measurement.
{"formula": "AlPS4", "space_group": "I222", "property": "Bader charges", "method": {"name": "r²SCAN+rVV10, with Bader's analysis of the density", "program": "our DFT code", "known_error": "In our tests on over 100 crystals, our DFT code's and VASP's mean charges of an element differed by 0.01 e in the median, and by about 0.3 e at most, in perchlorates, where our DFT code's match a calculation with all the electrons."}, "notes": ["A Bader charge is not an oxidation state: in a salt it's usually smaller, and in an alloy it also counts how the atoms share the space.", "Our own script averages the atoms' charges, and gives any maximum of the density on a bond between two like atoms of a non-metal or metalloid to those atoms.", "The remaining notes are on the crystal's structure and ground state.", "The gap in r²SCAN+rVV10 is typically 20 to 30% too narrow, by our tests."], "values": {"mean_charges_e": {"Al": 2.36, "P": 1.48, "S": -0.96}, "mean_basin_volumes_Å3": {"Al": 5.2, "P": 10.5, "S": 32.7}}, "structure": {"cell": {"a": 5.652, "b": 5.681, "c": 9.124}, "sites": [["Al", "2a", 0, 0, 0], ["P", "2b", 0.5, 0, 0], ["S", "8k", 0.2233, 0.2941, 0.3765]], "relaxed_in": "r²SCAN+rVV10", "starting_structure": "a calculated one from the Materials Project"}, "ground_state": {"method": "r²SCAN+rVV10", "program": "our DFT code", "energy_above_hull_meV_per_atom": 10, "magnetic_order": "none"}, "notes_on_the_results": {"notes": ["The remaining notes are on the crystal's structure and ground state.", "The crystal lies 10 meV per atom above another structure of this formula, one built by analogy with a form of GaPS₄, in space group P2_1/c."]}, "run_times": {"this_property": ["Our DFT code, r²SCAN+rVV10 single point with Bader charges (6 atoms, 245 k-points): 16 s on 4 vCPUs (AMD EPYC)."]}}